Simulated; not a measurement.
{"formula": "URhGa5", "space_group": "P4/mmm", "property": "surface energy and work function", "of": {"face": "(1 0 0)", "terminations": ["URhGa2, with 3 Ga at 2.15 Å beneath it as cut", "3 Ga, with URhGa2 at 2.14 Å beneath it as cut"]}, "method": {"name": "r²SCAN on a slab", "program": "dft", "known_error": "In our r²SCAN tests on four faces of Fe and Ni, work functions were 0.25 to 1.0 eV too low, and Fe's mean surface energy matched measurement; other magnets' are untested."}, "notes": ["The slab was started in the crystal's magnetic order, and no other was tried at the face.", "Its f electrons can settle in other orbitals than the crystal's, which isn't checked directly. In our tests that moved a metal's surface energy by about 0.1 J/m², and made an oxide's far too high.", "The surface stress is rough: in our test on one face of a metal, it went from 0.8 to 1.9 N/m with the mesh and the thickness.", "The moments are sizes, for each element's outermost atoms, however deep those lie. Each is within a sphere whose radius is about 0.4 of its atom's shortest bond, so a change in that bond at the face changes the value by that alone.", "The cut breaks 20.3 Ga–Ga (3.00 to 3.03 Å), 13.6 U–Ga (3.00 to 3.03 Å) and 6.8 Rh–Ga (2.53 Å) bonds per nm², for the two new faces together.", "The slab's two sides differ, so its energy and stress are their means, and any pair of numbers is in the order of the terminations.", "The slab is bare and stoichiometric. A learned potential (PET-OMat) chose its cut and starting positions, from which r²SCAN relaxed it, with its middle held. A reconstruction may have been missed, and no other thickness was tried.", "The values leave out spin–orbit coupling.", "The remaining notes are on the crystal's structure and ground state.", "A partly filled 5f shell has several states in r²SCAN, and a calculation can end in one that is up to 0.1 eV per atom above the lowest, with another gap and another ranking of the magnetic orders. In our tests, r²SCAN's volumes for metals with moments on uranium ran from 4% too small to 7% too large.", "DFT can miss strong correlation in the 5f bands of uranium, so the real states at the Fermi level may be quite different.", "r²SCAN can give a metal moments that are too large, or that the real one lacks, and can choose the wrong order."], "caution": "Some of these results are doubtful; see the notes after them.", "values": {"mean_surface_energy_J_per_m2": 1.4, "work_function_eV": [3.94, 4.61], "mean_tensile_surface_stress_averaged_over_directions_N_per_m": 1.3, "outer_atoms_move_out_from_slab_middle_A": [{"U": 0.01, "Rh": -0.13, "Ga": 0.12}, {"Ga": {"least": -0.07, "greatest": 0.06}}], "moment_within_spheres_of_topmost_atoms_μB": [{"U": 2.5}, {"U": 2.24}], "their_moment_within_spheres_in_the_crystal_μB": [{"U": 2.21}, {"U": 2.21}]}, "structure": {"cell": {"a": 4.29, "c": 6.878}, "sites": [["U", "1a", 0, 0, 0], ["Rh", "1b", 0, 0, 0.5], ["Ga", "1c", 0.5, 0.5, 0], ["Ga", "4i", 0, 0.5, 0.3041]], "relaxed_in": "r²SCAN", "starting_structure": "a calculated one from the Materials Project", "slab": {"atoms": 42, "thickness_A": 12.9, "surface_cell": {"a": 8.11, "b": 8.11, "gamma": 116.1}}}, "ground_state": {"method": "r²SCAN", "program": "dft", "energy_above_hull_meV_per_atom": 0, "magnetic_order": "antiferromagnetic"}, "notes_on_the_results": {"notes": ["Those differ slightly, which adds to the error of any difference between the runs, and can by itself fail a check.", "The remaining notes are on the crystal's structure and ground state.", "The ground state's moments on uranium are the spins alone, without the orbital moments that spin–orbit coupling brings. The real moments on uranium, and their order, may be quite different, and in many such metals they vanish.", "Spin–orbit coupling takes the ground state's density of states at the Fermi level from 0.38 to 0.23 per eV per atom."]}, "run_times": {"this_property": ["The learned potential PET-OMat, first guess at the structure, which DFT may not use (14 atoms): 9 s on 4 vCPUs (AMD EPYC).", "The learned potential PET-OMat, screening and relaxations of candidate slabs, 3 runs (at most 96 atoms): from 36 s (1 face) to 3.8 min (12 faces) on 16 vCPUs (AMD EPYC), summing to 5.7 min.", "r²SCAN relaxation in a fixed cell, 2 runs (spin-polarised, cell with vacuum): 32 min (42 atoms, 25 k-points, 5 steps) and 55 min (70 atoms, 12 k-points, 6 steps) on 16 vCPUs.", "r²SCAN single point, 2 runs (spin-polarised, cell with vacuum): 29 min (42 atoms, 49 k-points) and 2.5 h (70 atoms, 27 k-points) on 16 vCPUs (Intel Xeon).", "r²SCAN single point, 6 runs (spin-polarised): from 24 s (28 atoms, 81 k-points, cell with vacuum) to 6.9 min (56 atoms, 45 k-points, cell with vacuum) on 16 vCPUs, summing to 22 min.", "r²SCAN relaxation in a fixed cell, 2 runs (spin-polarised, cell with vacuum): 64 s (28 atoms, 36 k-points, 5 steps) and 3.4 min (56 atoms, 18 k-points, 4 steps) on 16 vCPUs.", "Together these used 80 vCPU-hours.", "These runs were for 4 cuts of its faces together."]}}